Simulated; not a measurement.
{"formula": "AgCuCdGeSe4", "space_group": "I-4", "property": "Seebeck coefficient against doping and temperature", "of": {"carriers": "holes"}, "method": {"name": "Boltzmann equation at a constant relaxation time, on r²SCAN's bands with spin–orbit coupling and without rVV10", "program": "The DFT code and BoltzTraP2 26.3.1", "known_error": "In our tests on six undoped semimetals at 300 K, it had the wrong sign in four, and missed the measured coefficients by 9 to 177 μV/K. In later tests with the DFT code on ScAs and WSi₂, whose bands overlap by over 1 eV, it had the right signs, and missed their small coefficients by up to 7 μV/K. In our tests on 18 doped crystals with gaps under 1 eV in r²SCAN, it missed 76 measured coefficients by 24 μV/K in the median, and nine in ten by under 100."}, "notes": ["BoltzTraP2 interpolated the bands from 186 k-points that symmetry leaves distinct, and misses further points near the edges by about 4 meV.", "The undoped values hang on the gap, and the coefficient above all on the assumption that electrons and holes have the same relaxation time.", "Each mass is that of one parabolic band with as many holes and the same conductivity or Seebeck coefficient. Those are of the holes alone, and count the undoped crystal's own among them.", "The values without an axis are for grains of all orientations side by side.", "While one sign of carrier conducts, the coefficient depends on how the relaxation time changes with energy, and not on its length. The second set of values has scattering in proportion to the density of states, which in doped crystals missed measurements by more, nearly always falling short, and sometimes had the wrong sign.", "Doping only moves the Fermi level in the static crystal's bands, which is crude at 10²¹ per cm³. Phonon drag and polarons are left out, and whether the crystal can be so doped or so heated isn't calculated.", "The remaining notes are on the crystal's structure and ground state.", "r²SCAN+rVV10 puts Cu's and Ag's filled d levels too high, so such a compound's gap is typically 0.6 to 1.1 eV too narrow, and can close."], "caution": "Some of these results are doubtful; see the notes after them.", "structure": {"cell": {"a": 5.863, "c": 11.303}, "sites": [["Ag", "2a", 0, 0, 0], ["Cu", "2b", 0, 0, 0.5], ["Cd", "2c", 0, 0.5, 0.25], ["Ge", "2d", 0, 0.5, 0.75], ["Se", "8g", 0.2134, 0.2544, 0.6222]], "relaxed_in": "r²SCAN+rVV10", "starting_structure": "a calculated one from the Open Quantum Materials Database"}, "values": {"net_doping_per_cm3": [1e+18, 1e+19, 1e+20, 1e+21], "seebeck_coefficient_microvolt_per_K": {"300 K": [183, 313, 159, 66], "600 K": [-85, 168, 260, 121], "900 K": [-75, -5, 280, 161]}, "seebeck_coefficient_with_scattering_by_density_of_states_microvolt_per_K": {"300 K": [-266, -71, 73, 26], "600 K": [-90, -157, -124, 40], "900 K": [-59, -80, -166, -2]}, "seebeck_coefficient_by_axis_microvolt_per_K": {"a": {"300 K": [182, 309, 157, 68], "600 K": [-83, 167, 260, 125], "900 K": [-72, -1, 283, 165]}, "c": {"300 K": [186, 321, 164, 63], "600 K": [-90, 168, 261, 112], "900 K": [-80, -13, 273, 150]}}, "conductivity_over_relaxation_time_1e18_per_ohm_m_s": {"300 K": [0.058, 0.34, 3.2, 30], "600 K": [0.66, 0.55, 3.1, 28], "900 K": [1.8, 1.5, 3.0, 25]}, "conductivity_over_relaxation_time_by_axis_1e18_per_ohm_m_s": {"a": {"300 K": [0.06, 0.36, 3.3, 29], "600 K": [0.67, 0.56, 3.1, 28], "900 K": [1.8, 1.5, 3.1, 26]}, "c": {"300 K": [0.053, 0.32, 3.1, 30], "600 K": [0.64, 0.52, 3.0, 27], "900 K": [1.8, 1.5, 2.9, 23]}}, "undoped_seebeck_coefficient_microvolt_per_K": {"300 K": -176, "600 K": -103, "900 K": -80}, "undoped_seebeck_coefficient_with_scattering_by_density_of_states_microvolt_per_K": {"300 K": -158, "600 K": -79, "900 K": -57}, "undoped_seebeck_coefficient_by_axis_microvolt_per_K": {"a": {"300 K": -175, "600 K": -101, "900 K": -78}, "c": {"300 K": -180, "600 K": -108, "900 K": -86}}, "undoped_conductivity_over_relaxation_time_1e18_per_ohm_m_s": {"300 K": 0.1, "600 K": 0.74, "900 K": 1.9}, "undoped_conductivity_over_relaxation_time_by_axis_1e18_per_ohm_m_s": {"a": {"300 K": 0.11, "600 K": 0.75, "900 K": 1.9}, "c": {"300 K": 0.094, "600 K": 0.71, "900 K": 1.8}}, "undoped_carriers_of_each_sign_per_cm3": {"300 K": 1.9e+17, "600 K": 2.2e+18, "900 K": 8e+18}, "fermi_level_below_the_valence_band_top_eV": {"300 K": [-0.07, -0.01, 0.07, 0.23], "600 K": [-0.17, -0.1, 0.03, 0.21], "900 K": [-0.25, -0.2, -0.05, 0.18]}, "conductivity_mass_in_electron_masses": {"300 K": [0.81, 0.83, 0.88, 0.95], "600 K": [0.91, 0.91, 0.93, 1.0], "900 K": [1.0, 1.0, 1.0, 1.1]}, "seebeck_mass_in_electron_masses": {"300 K": [1.1, 1.2, 1.4, 2.2], "600 K": [1.7, 1.7, 1.8, 2.3], "900 K": [2.0, 2.0, 2.0, 2.3]}, "highest_power_factor_over_relaxation_time_1e10_W_per_m_K2_s": {"300 K": 13, "600 K": 40, "900 K": 64}, "doping_at_that_power_factor_per_cm3": {"300 K": 1e+21, "600 K": 1e+21, "900 K": 1e+21}, "seebeck_coefficient_at_that_power_factor_microvolt_per_K": {"300 K": 66, "600 K": 121, "900 K": 161}, "with_a_coefficient_of_at_least_100_microvolt_per_K": {"highest_power_factor_over_relaxation_time_1e10_W_per_m_K2_s": {"300 K": 11}, "doping_at_that_power_factor_per_cm3": {"300 K": 4e+20}, "seebeck_coefficient_at_that_power_factor_microvolt_per_K": {"300 K": 101}}, "gap_of_these_bands_eV": 0.11}, "ground_state": {"method": "r²SCAN+rVV10", "program": "dft", "energy_above_hull_meV_per_atom": 13, "magnetic_order": "none"}, "notes_on_the_results": {"notes": ["The undoped crystal's own electrons and holes change the coefficient by 10 μV/K or more up to 10¹⁸ per cm³ at 300 K, up to 10¹⁹ at 600 K and up to 10²⁰ at 900 K, and the second set's often at heavier doping and lower temperature too. Those values, of which some even have their sign reversed, hang on the gap, and on giving electrons and holes the same relaxation time. r²SCAN usually makes a gap too narrow. HSE06 gives these bands a gap of 0.76 eV.", "The bands have a gap of 0.11 eV, against a gap of 0.16 eV without spin–orbit coupling. A narrow gap or an overlap can change much with the method, and these results with it.", "Within 0.3 eV of their top, the valence bands have maxima at Γ (one valley), at Γ (one valley, 0.05 eV lower) and at Γ (one valley, 0.22 eV lower).", "The highest power factor is sought among the dopings of 10¹⁷ to 10²¹ per cm³ that give the coefficient the carriers' own sign, and leave the Fermi level within 0.5 eV of the gap. At 300, 600 and 900 K it is still rising at one of those limits. At 300 K its coefficient is under 100 μV/K in size, so the carriers' own conduction of heat would leave a poor thermoelectric."]}, "run_times": {"this_property": ["r²SCAN single point, 2 runs (8 atoms): 11 s (4×4×4 k-mesh) and 22 s (200 k-points) on 4 vCPUs (AMD EPYC).", "r²SCAN single point with band energies, 2 runs (8 atoms, 128 k-points): 16 s (bands at 3 k-points) and 35 s (bands at 97 k-points) on 4 vCPUs (AMD EPYC).", "r²SCAN+SOC single point with band energies, 4 runs (8 atoms, 5×5×5 k-mesh): from 20 s (bands at 15 k-points) to 40 s (bands at 92 k-points) on 16 vCPUs (AMD EPYC), summing to 2.1 min.", "BoltzTraP2, band interpolation and Boltzmann transport (8 atoms, 10 bands, 186 irreducible k-points): 11 s on 4 vCPUs (AMD EPYC).", "BoltzTraP2, band interpolation and search for valleys (8 atoms, 10 bands, 186 irreducible k-points): 10 s on 4 vCPUs (AMD EPYC).", "Together these used 41 vCPU-minutes."]}}